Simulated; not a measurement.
{"formula": "NiRh6Pt", "space_group": "C2/m", "property": "electric field gradients and quadrupole couplings", "method": {"name": "r²SCAN", "program": "our DFT code", "known_error": "These runs use our DFT code's usual PAW data, as the ground state did."}, "notes": ["The gradients are for atoms at rest. Vzz is the tensor's principal value of largest size. A coupling is the size of eQVzz/h, for the isotope's tabulated quadrupole moment Q (Stone, IAEA, INDC(NDS)-0833, 2021). A site's number counts its element's sites in the structure's order.", "Spin–orbit coupling is left out, which can move the gradients at and beside Pt. In our tests it moved some heavy elements' by next to nothing, and Bi's in Bi₂Se₃ by over half.", "We haven't compared a gradient at Pt with measurement, so the known error doesn't cover it.", "The gradients are those of the magnetic state, whose order, uneven filling of the orbitals or slight distortion can give a site a gradient or an asymmetry that the structure's symmetry forbids. Where it makes a site's atoms differ, the largest is given. An NQR line leaves out the hyperfine field of that order, which would split it.", "The remaining notes are on the crystal's structure and ground state.", "r²SCAN can give a metal moments that are too large, or that the real one lacks, and can choose the wrong order."], "caution": "Some of these results are doubtful; see the notes after them.", "values": {"sites": {"Ni": {"Vzz_1e21_V_per_m2": -0.76, "asymmetry": 0.67, "isotope": "61Ni", "quadrupole_coupling_size_MHz": 2.98, "highest_NQR_line_MHz": 1.6}, "Rh1": {"Vzz_1e21_V_per_m2": 0.88, "asymmetry": 0.76}, "Rh2": {"Vzz_1e21_V_per_m2": 0.6, "asymmetry": 0.71}, "Rh3": {"Vzz_1e21_V_per_m2": 0.64, "asymmetry": 0.19}, "Pt": {"Vzz_1e21_V_per_m2": -2.18, "asymmetry": 0.68, "Vzz_axis": "at 43° to its shortest bond (to Rh)"}}}, "structure": {"cell": {"a": 8.48, "b": 3.789, "c": 7.576, "beta": 116.53}, "sites": [["Ni", "2a", 0, 0, 0], ["Rh", "4i", 0.2457, 0, 0.3677], ["Rh", "4i", 0.2526, 0, 0.8807], ["Rh", "4i", 0.5002, 0, 0.7554], ["Pt", "2c", 0, 0, 0.5]], "relaxed_in": "r²SCAN", "starting_structure": "a calculated one from the Alexandria database"}, "ground_state": {"method": "r²SCAN", "program": "our DFT code", "energy_above_hull_meV_per_atom": 37, "magnetic_order": "antiferromagnetic"}, "notes_on_the_results": {"notes": ["At Pt, a coarser mesh of k-points changes the gradient by 9%.", "By Löwdin's projections in our DFT code, Pt's d orbitals hold 8.84 electrons, and dxy + dx²−y² − (dxz + dyz)/2 − dz² is −0.03, with z along the axis of Vzz. These counts move charge from anions to cations, so they compare only between sites with like neighbours, and to about 0.03 electron. A positive imbalance makes Vzz more positive, but uneven p orbitals, which aren't counted, often outweigh it.", "The gradient at Pt is what is left of large parts that cancel.", "The gradient at Ni is less sure than the known error says. In our repeats of gradients over 0.3 × 10²¹ V/m² that passed our other checks, our DFT code's and VASP's sizes differed by over a quarter at 17 of 48 sites of Ni, against 4% of the sites of most other elements.", "At Ni, Rh1, Rh2 and Rh3, a coarser mesh of k-points may change the gradient by up to a quarter, or by 0.04 × 10²¹ V/m² where it is small."]}, "run_times": {"this_property": ["Our DFT code, r²SCAN single point with electric field gradients (16 atoms, 960 k-points, spin-polarised): 4.5 min on 16 vCPUs (Intel Xeon).", "Our DFT code, r²SCAN single point with electric field gradients on a coarser k-mesh as a check (16 atoms, 432 k-points, spin-polarised): 2.9 min on 16 vCPUs (Intel Xeon).", "Our DFT code, r²SCAN single point (16 atoms, 480 k-points, spin-polarised): 2.4 min on 16 vCPUs (Intel Xeon).", "Together these used 2.6 vCPU-hours."]}}